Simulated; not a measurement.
{"formula": "C14H8Cu2N14", "space_group": "P2_1/c", "property": "magnetic ordering temperature, exchange couplings and magnons", "method": {"name": "r²SCAN+rVV10 fit to collinear orders' energies, with a classical Monte Carlo", "program": "The DFT code and UppASD 6.0.2", "known_error": "Our tests had too few crystals with such spins to give its error."}, "notes": ["These values belong to the calculated collinear order, which may well not be the real one, and another order would have others.", "The couplings are from the energies of collinear orders, with the relaxed crystal held. 18 runs were made, in cells of up to 152 atoms. The k-meshes have 8 to 12 points.", "This fit gave KCuF₃ five times its measured temperature, so with spins on Cu its temperatures may be far too high.", "The model leaves out anisotropy, which can hold a collinear order against a small gain.", "The Curie–Weiss temperature is much rougher than an ordering temperature, and can have the wrong sign where couplings compete.", "A coupling's neighbours are the number of such pairs that an atom of its first site has, on average.", "With the same couplings, quantum spins S would have mean-field and Curie–Weiss temperatures (S + 1)/S times as large as these classical ones.", "The remaining notes are on the crystal's structure and ground state.", "Without a U, the gap in r²SCAN+rVV10 of a compound with moments on an open d shell can be several times too narrow.", "r²SCAN+rVV10 can choose the wrong magnetic order, or give one to a crystal that really has none."], "caution": "Some of these results are doubtful; see the notes after them.", "structure": {"cell": {"a": 6.787, "b": 9.609, "c": 16.229, "beta": 117.5}, "sites": [["Cu", "4e", 0.161, 0.1572, 0.353], ["C", "4e", 0.074, 0.63, 0.0344], ["C", "4e", 0.1365, 0.5631, 0.9739], ["C", "4e", 0.1475, 0.7252, 0.5666], ["C", "4e", 0.2804, 0.6099, 0.3248], ["C", "4e", 0.3072, 0.1896, 0.7236], ["C", "4e", 0.478, 0.5795, 0.8346], ["C", "4e", 0.4641, 0.1683, 0.0281], ["N", "4e", 0.0627, 0.063, 0.4402], ["N", "4e", 0.1404, 0.6249, 0.2489], ["N", "4e", 0.2352, 0.2273, 0.7726], ["N", "4e", 0.3398, 0.5167, 0.8422], ["N", "4e", 0.359, 0.154, 0.66], ["N", "4e", 0.3683, 0.2384, 0.9631], ["N", "4e", 0.4378, 0.5803, 0.4057], ["H", "4e", -0.0274, 0.152, 0.9828], ["H", "4e", 0.156, 0.7062, 0.6344], ["H", "4e", 0.2477, 0.6122, 0.9519], ["H", "4e", 0.3094, 0.7048, 0.5705]], "relaxed_in": "r²SCAN+rVV10", "starting_structure": "a measured one from the Crystallography Open Database"}, "values": {"neel_temperature_K": null, "mean_field_temperature_K": null, "curie_weiss_temperature_K": -8.4, "model_keeps_the_order": false, "magnon_bandwidth_meV": null, "mean_spins_with_what_they_induce_μB": {"Cu": 1.0}, "chief_couplings": [{"pair": "Cu–Cu", "distance_Å": 5.68, "neighbours": 2, "spins": "opposed", "J_meV": 0.0}, {"pair": "Cu–Cu", "distance_Å": 5.73, "neighbours": 1, "spins": "opposed", "J_meV": 0.01}, {"pair": "Cu–Cu", "distance_Å": 6.8, "neighbours": 1, "spins": "opposed", "J_meV": -2.47}, {"pair": "Cu–Cu", "distance_Å": 8.01, "neighbours": 2, "spins": "parallel", "J_meV": 0.11}, {"pair": "Cu–Cu", "distance_Å": 8.19, "neighbours": 1, "spins": "opposed", "J_meV": 0.0}, {"pair": "Cu–Cu", "distance_Å": 8.35, "neighbours": 2, "spins": "opposed", "J_meV": 0.03}]}, "ground_state": {"method": "r²SCAN+rVV10", "program": "dft", "energy_above_hull_meV_per_atom": 336, "magnetic_order": "antiferromagnetic"}, "notes_on_the_results": {"notes": ["They are fitted to E = −Σ J e·e over pairs of unit vectors, so a positive J favours parallel spins. There are 9 couplings, out to 9.0 Å, which take in those of longer bonds. Of the couplings, 3 are too small to tell from none, and taken as none. The fit misses the energies by 0.00 meV per spin, where those energies span 2.7 meV per spin.", "All of one atom's couplings add up to: Cu +2.62 meV. In such a sum each counts as positive where it favours this order. In the model, parallel spins lie 2.4 meV per spin above this order, with the structure held.", "Cooled in UppASD, the model ends in a spiral or canted state, 0.07 meV per spin below this order. That gain is 4.8% of the cooled state's energy. In that state the Cu–Cu pairs at 5.73 Å that are opposed in this order have a mean cosine of +0.01, and the Cu–Cu pairs at 8.35 Å that are opposed in this order have a mean cosine of +1.00.", "In a classical Monte Carlo (UppASD) the cooled state orders at 1.5 K, against 11 K in mean field. Since that state isn't the collinear order that was calculated, neither of its temperatures is given as a value. The order's stiffness depends on distant couplings, which stand in for all longer ones, so the Monte Carlo's figure is rough.", "The remaining notes are on the crystal's structure and ground state.", "The crystal's relaxation moved far from the starting structure.", "Its cell's a ends 8% shorter than in the measured structure from which it began, which is beyond the usual error."]}, "run_times": {"this_property": ["r²SCAN+rVV10 single point, 18 runs (spin-polarised): from 15 s (76 atoms, 12 k-points) to 54 s (152 atoms, 8 k-points) on 16 vCPUs (AMD EPYC), summing to 12 min.", "UppASD, classical Heisenberg Monte Carlo temperature scan with the model's ground state (4 spins and 18 couplings per cell, supercells of some thousands of spins): 18 s on 16 vCPUs (Intel Xeon).", "Together these used 3.2 vCPU-hours."]}}